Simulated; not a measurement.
{"formula": "KMgZnCl5", "space_group": "C2/c", "property": "band gap", "method": {"name": "HSE06, without phonons or spin–orbit coupling, but for the values that name the coupling", "program": "dft"}, "notes": ["Coordinates of k are in the reciprocal axes of the conventional cell."], "structure": {"cell": {"a": 8.453, "b": 11.282, "c": 9.009, "beta": 111.94}, "sites": [["K", "4e", 0, 0.3447, 0.25], ["Mg", "4a", 0, 0, 0], ["Zn", "4e", 0, 0.6867, 0.25], ["Cl", "4e", 0, 0.073, 0.25], ["Cl", "8f", 0.1161, 0.2028, 0.6082], ["Cl", "8f", 0.1895, 0.4297, 0.9417]], "relaxed_in": "r²SCAN+rVV10", "starting_structure": "a calculated one from the Alexandria database"}, "values": {"band_gap_eV": 6.04, "gap_type": "direct", "valence_top_at": "Γ", "conduction_bottom_at": "Γ", "least_direct_gap_eV": 6.04, "band_gap_with_spin_orbit_eV": 6.03}, "ground_state": {"method": "r²SCAN+rVV10", "program": "dft", "energy_above_hull_meV_per_atom": 9, "band_gap_eV": 5.22, "magnetic_order": "none"}, "notes_on_the_results": {"notes": ["The valence bands are as high at a point near k = (0, 0.22, 0), to within 0.01 eV.", "The gap with spin–orbit coupling is HSE06's, less the 0.01 eV that the coupling takes from the gap in r²SCAN on this structure."], "on_the_method": {"known_error": "In our tests on 19 halides to which it gave over 6 eV, HSE06 was 2 eV narrower than the measured gap on average."}}, "run_times": {"this_property": ["HSE06 single point with band energies (16 atoms, 18 k-points, bands at 6 k-points): 15 s on 16 vCPUs (Intel Xeon).", "r²SCAN single point (16 atoms, 24 k-points): 17 s on 4 vCPUs (Intel Xeon).", "r²SCAN single point (16 atoms, 96 k-points): 10 s on 16 vCPUs (Intel Xeon).", "r²SCAN single point with band energies, 2 runs (16 atoms, 24 k-points): 10 s (bands at 72 k-points) and 12 s (bands at 29 k-points) on 16 vCPUs.", "r²SCAN single point with band energies (16 atoms, 24 k-points, bands at 15 k-points): 20 s on 4 vCPUs (Intel Xeon).", "r²SCAN+SOC single point with band energies (16 atoms, 24 k-points, with a search for the band edges over many further k-points): 23 s on 16 vCPUs (Intel Xeon).", "Together these used 21 vCPU-minutes.", "Of these, the runs added for a study of the band edges with spin–orbit coupling (methods run: r²SCAN, r²SCAN+SOC) used 17 vCPU-minutes.", "A calculation may also rest on runs that weren't added for it."]}}